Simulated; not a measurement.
{"formula": "ZrTiCN", "space_group": "R3m", "property": "relaxed structure and formation energy", "method": {"name": "r²SCAN", "program": "dft", "known_error": "On compounds other than oxides and halides in our tests, it missed measured formation enthalpies by 0.06 eV per atom and volumes by 1.6% on average. Its competing phases and elements may have used any of our builds. Put on one zero, their energies agreed within 0.13 meV per atom in nine of ten, but about one magnetic run in fifty ended in another state."}, "notes": ["A learned potential took the relaxation's first steps, and DFT finished it. No distortion of lower symmetry was looked for, except any that an order of spins or orbitals brings, so the crystal may be unstable against one.", "The hull is built from a list of measured and predicted phases of these elements, in the same method. Most of those were relaxed by a learned potential and then loosely by DFT, which in a few left the potential's cell as it was.", "In our tests the cohesive energies of 22 transition metals missed by 0.4 eV per atom on average, and a compound carries its elements' errors in proportion.", "The states at the Fermi level are averaged over about 0.1 eV.", "Our list of phases has no other structure of this formula, so none was compared.", "The relaxed crystal is itself among the listed phases, one from the Materials Project."], "structure": {"cell": {"a": 3.168, "c": 15.477}, "sites": [["Zr", "3a", 0, 0, 0], ["Ti", "3a", 0, 0, 0.4983], ["C", "3a", 0, 0, 0.7551], ["N", "3a", 0, 0, 0.2451]], "relaxed_in": "r²SCAN", "before_relaxation": {"source": "a calculated one from the Materials Project", "space_group": "R3m", "cell": {"a": 3.182, "c": 15.54}, "sites": [["Zr", "3a", 0, 0, 0], ["Ti", "3a", 0, 0, 0.4983], ["C", "3a", 0, 0, 0.7555], ["N", "3a", 0, 0, 0.2446]]}}, "values": {"formation_energy_eV_per_atom": -1.451, "energy_above_hull_meV_per_atom": 69, "cohesive_energy_eV_per_atom": 7.15, "band_gap_eV": 0.0, "states_at_fermi_level_per_eV_per_atom": 0.3, "unenhanced_sommerfeld_coefficient_mJ_per_K2_per_mol_of_atoms": 0.71, "density_g_per_cm3": 6.11, "volume_Å3_per_atom": 11.21, "magnetic_order": "none", "dimensions_of_bonding": 3, "is_polar": true, "nearest_neighbours_Å": {"Ti–C": 2.18, "Ti–N": 2.21, "Zr–N": 2.28}, "neighbours": {"Zr": "3 N at 2.28 Å, 3 C at 2.28 Å, 6 Ti (3 at 3.14 and 3 at 3.18 Å) and 6 Zr at 3.17 Å [ZrN₃C₃ octahedron]", "Ti": "3 C at 2.18 Å, 3 N at 2.21 Å, 6 Zr (3 at 3.14 and 3 at 3.18 Å) and 6 Ti at 3.17 Å [TiC₃N₃ octahedron]", "C": "3 Ti at 2.18 Å and 3 Zr at 2.28 Å", "N": "3 Ti at 2.21 Å and 3 Zr at 2.28 Å"}, "lowest_mixture_of_other_formulas": [{"formula": "Ti2CN", "space_group": "I4_1/amd", "share_of_atoms": 0.5, "formation_energy_eV_per_atom": -1.506, "structure_is_from": "our own calculations"}, {"formula": "Zr2CN", "space_group": "I4_1/amd", "share_of_atoms": 0.5, "formation_energy_eV_per_atom": -1.534, "structure_is_from": "our own calculations"}], "energy_above_that_mixture_meV_per_atom": 69}, "notes_on_the_results": {"notes": ["Through its 3 C and 3 N, Zr shares edges with 6 Zr and 6 Ti, and corners with 6 Ti. Through its 3 C and 3 N, Ti shares edges with 6 Zr and 6 Ti, and corners with 6 Zr.", "The formation energy is relative to ω-Zr (lower in r²SCAN than its usual form), ω-Ti (lower in r²SCAN than its usual form), graphite and N₂ molecules.", "No lower state came from starting with parallel spins."]}, "run_times": {"relaxation_and_ground_state": ["The learned potential PET-MAD, first guess at the structure, which DFT may not use (4 atoms): 13 s on 4 vCPUs (AMD EPYC).", "r²SCAN single point, 4 runs (4 atoms): from 4 s (196 k-points, spin-polarised) to 9 s (864 k-points, spin-polarised, light settings) on 4 vCPUs (AMD EPYC), summing to 24 s.", "r²SCAN relaxation (4 atoms, 864 k-points, 6 steps): 13 s on 4 vCPUs (AMD EPYC).", "r²SCAN relaxation (4 atoms, 5,324 k-points, 6 steps): 12 s on 16 vCPUs (AMD EPYC).", "r²SCAN single point with band energies (4 atoms, 1,323 k-points, bands at 522 k-points): 12 s on 4 vCPUs (AMD EPYC).", "Together these used 7.3 vCPU-minutes."]}}